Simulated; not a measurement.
{"formula": "SrPd8Zn4", "space_group": "I4/mmm", "property": "relaxed structure and formation energy", "method": {"name": "r²SCAN", "program": "dft", "known_error": "On alloys and other crystals with few anions or none in our tests, it missed measured formation enthalpies by 0.05 eV per atom and volumes by 1.5% on average. Its competing phases and elements may have used any of our builds. Put on one zero, their energies agreed within 0.13 meV per atom in nine of ten, but about one magnetic run in fifty ended in another state."}, "notes": ["A learned potential took the relaxation's first steps, and DFT finished it. No distortion of lower symmetry was looked for, except any that an order of spins or orbitals brings, so the crystal may be unstable against one.", "The hull is built from a list of measured and predicted phases of these elements, in the same method. Most of those were relaxed by a learned potential and then loosely by DFT, which in a few left the potential's cell as it was.", "In our tests the cohesive energies of 22 transition metals missed by 0.4 eV per atom on average, and a compound carries its elements' errors in proportion.", "The states at the Fermi level are averaged over about 0.1 eV.", "A label such as Pd1 counts that element's sites, in the structure's order.", "The formation energy is relative to fcc Sr (ferromagnetic in r²SCAN, unlike the real metal; the moments lower that metal by about 8 meV per Sr atom), fcc Pd (ferromagnetic in r²SCAN, unlike the real metal; the moments lower that metal by about 10 meV per Pd atom) and hcp Zn.", "Our list of phases has no other structure of this formula, so none was compared."], "values": {"formation_energy_eV_per_atom": -0.513, "energy_above_hull_meV_per_atom": 46, "cohesive_energy_eV_per_atom": 3.63, "band_gap_eV": 0.0, "states_at_fermi_level_per_eV_per_atom": 0.32, "unenhanced_sommerfeld_coefficient_mJ_per_K2_per_mol_of_atoms": 0.76, "density_g_per_cm3": 9.7, "volume_Å3_per_atom": 15.82, "magnetic_order": "none", "dimensions_of_bonding": 3, "is_polar": false, "nearest_neighbours_Å": {"Pd–Zn": 2.58, "Sr–Pd": 3.05}, "neighbours": {"Sr": "12 Pd (4 at 3.05 and 8 at 3.30 Å) and 8 Zn at 3.39 Å", "Pd1": "4 Zn at 2.71 Å, 9 Pd (5 at 2.73 to 2.84 and 4 at 3.26 Å) and 1 Sr at 3.05 Å", "Pd2": "4 Zn at 2.58 Å, 6 Pd (2 at 2.79, 2 at 2.81 and 2 at 2.84 Å) and 2 Sr at 3.30 Å [distorted icosahedron]", "Zn": "8 Pd (4 at 2.58 and 4 at 2.71 Å), 2 Zn at 2.63 Å and 2 Sr at 3.39 Å [icosahedron]"}, "lowest_mixture_of_other_formulas": [{"formula": "Pd5Zn3", "space_group": "Pbam", "share_of_atoms": 0.615, "formation_energy_eV_per_atom": -0.512, "structure_is_by_analogy": true}, {"formula": "SrPd2", "space_group": "Fd-3m", "share_of_atoms": 0.231, "formation_energy_eV_per_atom": -0.661, "structure_is_from": "the Materials Project"}, {"formula": "PdZn", "space_group": "P4/mmm", "share_of_atoms": 0.154, "formation_energy_eV_per_atom": -0.596, "structure_is_from": "the Materials Project"}], "energy_above_that_mixture_meV_per_atom": 46}, "structure": {"cell": {"a": 8.837, "c": 5.265}, "sites": [["Sr", "2a", 0, 0, 0], ["Pd", "8i", 0.3455, 0, 0], ["Pd", "8j", 0.2748, 0.5, 0], ["Zn", "8f", 0.25, 0.25, 0.25]], "relaxed_in": "r²SCAN", "before_relaxation": {"source": "a calculated one from the Alexandria database", "space_group": "I4/mmm", "cell": {"a": 8.948, "c": 5.303}, "sites": [["Sr", "2a", 0, 0, 0], ["Pd", "8i", 0.3462, 0, 0], ["Pd", "8j", 0.2755, 0.5, 0], ["Zn", "8f", 0.25, 0.25, 0.25]]}}, "notes_on_the_results": {"notes": ["No lower state came from starting with parallel spins."]}, "run_times": {"relaxation_and_ground_state": ["The learned potential PET-MAD, first guess at the structure, which DFT may not use (13 atoms): 15 s on 4 vCPUs (AMD EPYC).", "r²SCAN single point, 5 runs (13 atoms): from 16 s (45 k-points, spin-polarised) to 56 s (500 k-points) on 4 vCPUs (Intel Xeon), summing to 2.8 min.", "r²SCAN relaxation, 2 runs (13 atoms): 15 s (180 k-points, 5 steps) and 20 s (500 k-points, 4 steps) on 16 vCPUs (Intel Xeon).", "r²SCAN single point with band energies (13 atoms, 256 k-points, bands at 140 k-points): 23 s on 16 vCPUs (Intel Xeon).", "Together these used 28 vCPU-minutes."]}}